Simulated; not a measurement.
{"formula": "TiRhIrIn", "space_group": "I-4m2", "property": "plasma frequency and Fermi velocity", "method": {"name": "r²SCAN", "program": "The DFT code and BoltzTraP2 26.3.1", "known_error": "In our tests on 28 metals, its plasma frequencies missed the measured ones by 13% in the median and were mostly too high, most of all in the magnets Fe and FeSn, at 1.7 and 2.6 times the measured."}, "notes": ["BoltzTraP2 interpolated the bands from 301 irreducible k-points. The sums over the Fermi surface are at 300 K, without spin–orbit coupling. The plasma frequency is Drude's, unscreened. All electrons are taken to have one mean free path λ, which isn't calculated. Correlations that make electrons heavier are left out."], "caution": "Some of these results are doubtful; see the notes after them.", "structure": {"cell": {"a": 4.219, "c": 7.002}, "sites": [["Ti", "2a", 0, 0, 0], ["Rh", "2c", 0, 0.5, 0.25], ["Ir", "2d", 0, 0.5, 0.75], ["In", "2b", 0, 0, 0.5]], "relaxed_in": "r²SCAN", "starting_structure": "a calculated one from the Alexandria database"}, "values": {"plasma_frequency_eV": 4.61, "rms_fermi_velocity_1e5_m_per_s": 6.75, "resistivity_times_mean_free_path_1e-16_ohm_m2": 15.8, "lowest_plasma_frequency_eV": 1.87, "highest_plasma_frequency_eV": 7.53, "resistivity_times_mean_free_path_along_best_axis_1e-16_ohm_m2": 5.97, "resistivity_times_mean_free_path_along_worst_axis_1e-16_ohm_m2": 88.1}, "ground_state": {"method": "r²SCAN", "program": "dft", "energy_above_hull_meV_per_atom": 20, "magnetic_order": "none"}, "notes_on_the_results": {"notes": ["The plasma frequency is 1.87 eV in the ab plane and 7.53 along c, with a root mean square of 4.61. On their own k-mesh, these sums have 0.28 states per eV and atom at the Fermi level.", "The resistivity times λ is 88.1 × 10⁻¹⁶ Ω m² in the ab plane and 5.97 along c, with a harmonic mean of 15.8.", "Its free electrons move almost only along one direction. Such a metal often opens a gap by a Peierls distortion, which needs a larger cell or less symmetry than the relaxation allows."]}, "run_times": {"this_property": ["r²SCAN single point with band energies, 3 runs (4 atoms, 800 k-points): from 13 s (bands at 114 k-points) to 26 s (bands at 320 k-points) on 4 vCPUs (AMD EPYC), summing to 59 s.", "BoltzTraP2, band interpolation and Boltzmann transport, 2 runs (4 atoms, 4 bands): 5 s (301 irreducible k-points) and 6 s (114 irreducible k-points) on 4 vCPUs (AMD EPYC).", "Together these used 4.7 vCPU-minutes."]}}